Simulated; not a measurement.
{"formula": "Y3CoZn", "space_group": "P-1", "property": "plasma frequency and Fermi velocity", "method": {"name": "r²SCAN", "program": "The DFT code and BoltzTraP2 26.3.1", "known_error": "In our tests on 28 metals, its plasma frequencies missed the measured ones by 13% in the median and were mostly too high, most of all in the magnets Fe and FeSn, at 1.7 and 2.6 times the measured."}, "notes": ["BoltzTraP2 interpolated the bands from 1766 irreducible k-points. The sums over the Fermi surface are at 300 K, without spin–orbit coupling. The plasma frequency is Drude's, unscreened. All electrons are taken to have one mean free path λ, which isn't calculated. Correlations that make electrons heavier are left out.", "These are the figures of the magnetic order that is given, and can change much with that order.", "The remaining notes are on the crystal's structure and ground state.", "r²SCAN puts the magnetic metals Cr, Fe and Co too low in energy beside many of their compounds, so one that has been made can seem unstable, most of all where that element is among its competing phases.", "r²SCAN can give a metal moments that are too large, or that the real one lacks, and can choose the wrong order."], "values": {"plasma_frequency_eV": 1.93, "rms_fermi_velocity_1e5_m_per_s": 2.26, "resistivity_times_mean_free_path_1e-16_ohm_m2": 31.8, "lowest_plasma_frequency_eV": 1.25, "highest_plasma_frequency_eV": 2.47, "resistivity_times_mean_free_path_along_best_axis_1e-16_ohm_m2": 19.9, "resistivity_times_mean_free_path_along_worst_axis_1e-16_ohm_m2": 68.6}, "structure": {"cell": {"a": 5.479, "b": 6.22, "c": 8.157, "alpha": 73, "beta": 81.84, "gamma": 65.26}, "sites": [["Y", "2i", 0.0183, 0.1717, 0.1318], ["Y", "2i", 0.336, 0.1936, 0.6649], ["Y", "2i", 0.3573, 0.4792, 0.232], ["Co", "2i", 0.4663, 0.8428, 0.9844], ["Zn", "2i", 0.1442, 0.773, 0.5088]], "relaxed_in": "r²SCAN", "starting_structure": "a calculated one from the Alexandria database"}, "ground_state": {"method": "r²SCAN", "program": "dft", "energy_above_hull_meV_per_atom": 71, "magnetic_order": "antiferromagnetic"}, "notes_on_the_results": {"notes": ["The plasma frequency is 2.47 eV at 6° from b, 1.86 at 7° from the normal to the bc plane and 1.25 at 9° from the normal to the ab plane, with a root mean square of 1.93. On their own k-mesh, these sums have 0.67 states per eV and atom at the Fermi level.", "The resistivity times λ is 19.9 × 10⁻¹⁶ Ω m² at 5° from b, 33.9 at 7° from the normal to the bc plane and 68.6 at 9° from the normal to the ab plane, with a harmonic mean of 31.8."]}, "run_times": {"this_property": ["r²SCAN single point with band energies, 11 runs (20 atoms, 200 k-points, spin-polarised): from 1.9 min (bands at 91 k-points) to 4.0 min (bands at 320 k-points) on 16 vCPUs (AMD EPYC), summing to 34 min.", "BoltzTraP2, band interpolation and Boltzmann transport, 4 runs (20 atoms, 22 bands): from 4 s (91 irreducible k-points) to 20 s (1,766 irreducible k-points) on 4 vCPUs (AMD EPYC), summing to 34 s.", "Together these used 9.1 vCPU-hours."]}}